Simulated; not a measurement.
{"formula": "TaRu3Ga2", "space_group": "P4/mmm", "property": "Mössbauer parameters", "of": {"nucleus": "99Ru"}, "method": {"name": "r²SCAN", "program": "dft", "known_error": "In our tests its isomer shifts missed 11 measured ones by 0.06 mm/s on average, of a range of 1.9."}, "notes": ["The parameters are for atoms at rest. Velocities are for the γ ray of 89.4 keV. The coupling is eQVzz, for the excited level's tabulated quadrupole moment Q of +231 mb (Stone, IAEA, INDC(NDS)-0833, 2021). A site's number counts its element's sites in the structure's order.", "The isomer shift is against Ru metal, from the density at the nucleus by a straight line that is fitted to the measured shifts of 11 sites. Four of those are complex ions, which we calculated in salts of our own choice. We haven't compared this nucleus's calculated couplings with measured ones.", "Spin–orbit coupling is left out, which can move the gradients at and beside Ta. In our tests it moved some heavy elements' by next to nothing, and Bi's in Bi₂Se₃ by over half."], "structure": {"cell": {"a": 3.092, "c": 8.967}, "sites": [["Ta", "1a", 0, 0, 0], ["Ru", "1d", 0.5, 0.5, 0.5], ["Ru", "2h", 0.5, 0.5, 0.1704], ["Ga", "2g", 0, 0, 0.3421]], "relaxed_in": "r²SCAN", "starting_structure": "a calculated one from the Alexandria database"}, "values": {"sites": {"Ru1": {"isomer_shift_mm_per_s": -0.63, "quadrupole_coupling_mm_per_s": -0.25, "Vzz_1e21_V_per_m2": -3.22, "asymmetry": 0, "Vzz_axis": "along c"}, "Ru2": {"isomer_shift_mm_per_s": -0.29, "quadrupole_coupling_mm_per_s": -0.45, "Vzz_1e21_V_per_m2": -5.82, "asymmetry": 0, "Vzz_axis": "along c (towards a neighbouring Ru)"}}, "mean_isomer_shift_mm_per_s": -0.4}, "ground_state": {"method": "r²SCAN", "program": "dft", "energy_above_hull_meV_per_atom": 66, "magnetic_order": "none"}, "notes_on_the_results": {"notes": ["By Löwdin's projections, Ru1's d orbitals hold 7.55 electrons, and dxy + dx²−y² − (dxz + dyz)/2 − dz² is 0.00, with z along the axis of Vzz; Ru2's d orbitals hold 7.42 electrons, and dxy + dx²−y² − (dxz + dyz)/2 − dz² is −0.07, with z along the axis of Vzz. These counts move charge from anions to cations, so they compare only between sites with like neighbours, and to about 0.03 electron. A positive imbalance makes Vzz more positive, but uneven p orbitals, which aren't counted, often outweigh it."]}, "run_times": {"this_property": ["r²SCAN single point with electric field gradients (6 atoms, 4,732 k-points): 10 s on 16 vCPUs (AMD EPYC).", "r²SCAN single point with electric field gradients (6 atoms, 2,250 k-points): 24 s on 4 vCPUs (AMD EPYC).", "r²SCAN single point (6 atoms, 968 k-points): 12 s on 4 vCPUs (AMD EPYC).", "Together these used 5.1 vCPU-minutes."]}}